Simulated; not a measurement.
{"formula": "BaSrAuN", "space_group": "Cmcm", "property": "phonon spectrum", "method": {"name": "harmonic phonons by finite displacements in r²SCAN+rVV10", "program": "The DFT code for the forces and phonopy 4.13 for the interpolation, with our own scripts for the force constants and sums", "known_error": "In our tests of r²SCAN on insulators without moments, the highest optical frequency at Γ, without any longitudinal shift, was typically 1.3% from the measured one (91 crystals) and the entropy at 298 K 1.2% (62), with nine in ten within about 6 and 4%, but one soft polar mode was 30% too low."}, "notes": ["The force constants are from frozen waves at 6 distinct wavevectors, on a superlattice that is at least 7 Å across. The softest waves were calculated again with more k-points.", "The band gap in r²SCAN+rVV10 is too small for Born charges, so the LO–TO splitting is left out near Γ, and the top of each band of modes may be too low. So may the highest frequency, and any gap between the bands may be too wide or not be real.", "On a superlattice under 10 Å across the displacements may be off by 5% or more, since it has few of the long waves on which they rest.", "The sums over the modes are given whether or not the crystal survives to each temperature, and leave out anharmonicity and thermal expansion.", "An instability between the calculated wavevectors could be missed, as could a weak one to a uniform strain.", "The Debye temperature is that of a Debye spectrum with the same mean frequency, and can lie far from the usual one, which rests on the sound waves.", "The dispersion's lines are in the reciprocal axes of the conventional cell, and run from Γ up to the wave that doubles the primitive cell. A point with * is interpolated, which is least sure for the lowest branches, and can make a real mode imaginary. On a superlattice under 10 Å across, a low mode with * can be off by half or more, as one was in our test of HfVGe. Without the LO–TO splitting, its longitudinal modes may be too low at ζ = 0, and any interpolated point is less sure.", "Wavevectors q are in the reciprocal axes of the conventional cell. After ≡ comes the shortest equivalent one.", "The values leave out spin–orbit coupling.", "The remaining notes are on the crystal's structure and ground state.", "The ground state's two gaps alone don't show whether spin–orbit coupling has inverted the bands."], "caution": "Some of these results are doubtful; see the notes after them.", "structure": {"cell": {"a": 3.85, "b": 19.541, "c": 5.303}, "sites": [["Ba", "4c", 0, 0.1005, 0.25], ["Sr", "4c", 0, 0.2846, 0.25], ["Au", "4c", 0, 0.457, 0.25], ["N", "4c", 0, 0.6966, 0.25]], "relaxed_in": "r²SCAN+rVV10", "starting_structure": "a calculated one, made by putting other elements into a structure from the Materials Project or the Crystallography Open Database and relaxing it with the learned potential PET-OMat"}, "values": {"has_imaginary_modes": false, "highest_frequency_cm-1": 410, "optical_frequencies_at_gamma_cm-1": [31, 43, 47, 54, 59, 63, 76, 77, 89, 98, 100, 111, 149, 153, 177, 237, 238, 240, 285, 341, 393], "frequencies_at_zone_boundary_cm-1": {"q = (1, 0, 0) ≡ (0, 1, 0)": [15, 23, 30, 34, 43, 48, 57, 60, 61, 71, 73, 85, 96, 103, 111, 151, 153, 177, 237, 239, 240, 283, 392, 410], "q = (1/2, 1/2, 1/2)": [21, 21, 45, 45, 55, 55, 79, 79, 95, 95, 106, 106, 118, 118, 141, 141, 184, 184, 253, 253, 278, 278, 399, 399], "q = (1/2, 1/2, 0)": [32, 41, 50, 52, 53, 53, 75, 78, 90, 94, 100, 102, 127, 129, 129, 136, 169, 169, 244, 245, 245, 251, 375, 378], "q = (0, 0, 1/2)": [41, 41, 41, 41, 54, 54, 65, 65, 76, 76, 89, 89, 92, 92, 123, 123, 173, 173, 248, 248, 291, 291, 403, 403], "q = (1, 0, 1/2) ≡ (0, 1, 1/2)": [41, 41, 45, 45, 54, 54, 64, 64, 71, 71, 90, 90, 98, 98, 120, 120, 171, 171, 247, 247, 289, 289, 403, 403]}, "dispersion_cm-1": {"(ζ, 0, 0)": {"ζ = 0": [0, 0, 0, 31, 43, 47, 54, 59, 63, 76, 77, 89, 98, 100, 111, 149, 153, 177, 237, 238, 240, 285, 341, 393], "ζ = 1/4*": [32, 34, 37, 40, 43, 54, 67, 72, 84, 84, 95, 96, 96, 104, 130, 155, 159, 166, 237, 269, 284, 301, 321, 340], "ζ = 1/2*": [32, 41, 51, 52, 53, 53, 75, 78, 90, 95, 98, 103, 127, 129, 129, 136, 168, 169, 244, 245, 246, 250, 376, 378], "ζ = 3/4*": [28, 39, 39, 41, 49, 53, 68, 74, 80, 86, 91, 99, 100, 101, 133, 154, 160, 166, 238, 268, 301, 304, 346, 349], "ζ = 1": [15, 23, 30, 34, 43, 48, 57, 60, 61, 71, 73, 85, 96, 103, 111, 151, 153, 177, 237, 239, 240, 283, 392, 410]}, "(0, ζ, 0)": {"ζ = 0": [0, 0, 0, 31, 43, 47, 54, 59, 63, 76, 77, 89, 98, 100, 111, 149, 153, 177, 237, 238, 240, 285, 341, 393], "ζ = 1/4*": [5, 7, 15, 31, 43, 46, 55, 59, 64, 76, 76, 89, 97, 100, 111, 150, 153, 177, 238, 238, 240, 284, 348, 397], "ζ = 1/2*": [10, 14, 29, 31, 41, 43, 56, 60, 67, 72, 75, 87, 96, 102, 111, 150, 153, 177, 237, 238, 239, 284, 365, 404], "ζ = 3/4*": [13, 20, 30, 37, 41, 43, 57, 60, 65, 69, 74, 86, 96, 103, 111, 151, 153, 177, 237, 239, 239, 283, 383, 409], "ζ = 1": [15, 23, 30, 34, 43, 48, 57, 60, 61, 71, 73, 85, 96, 103, 111, 151, 153, 177, 237, 239, 240, 283, 392, 410]}, "(0, 0, ζ)": {"ζ = 0": [0, 0, 0, 31, 43, 47, 54, 59, 63, 76, 77, 89, 98, 100, 111, 149, 153, 177, 237, 238, 240, 285, 341, 393], "ζ = 1/8*": [5, 15, 25, 36, 44, 50, 54, 63, 63, 76, 77, 89, 97, 98, 109, 146, 156, 178, 239, 241, 250, 286, 350, 393], "ζ = 1/4*": [18, 26, 39, 44, 44, 54, 58, 63, 76, 76, 76, 89, 96, 97, 105, 141, 162, 178, 243, 244, 275, 288, 372, 393], "ζ = 3/8*": [32, 35, 43, 44, 50, 54, 64, 64, 75, 79, 80, 90, 95, 98, 107, 134, 168, 176, 246, 247, 289, 290, 394, 400], "ζ = 1/2": [41, 41, 41, 41, 54, 54, 65, 65, 76, 76, 89, 89, 92, 92, 123, 123, 173, 173, 248, 248, 291, 291, 403, 403]}}, "density_of_states": {"bin_width_cm-1": 25, "percent_of_modes": [2, 17, 13, 18, 10, 6, 7, 2, 0, 4, 6, 4, 2, 1, 3, 4, 0]}, "mean_frequency_cm-1": 142, "mean_frequency_by_element_cm-1": {"Ba": 90, "Sr": 133, "Au": 48, "N": 296}, "debye_temperature_of_the_mean_frequency_K": 272, "widest_gap_cm-1": 53, "branch_groups": [{"branches": 18, "range_cm-1": [0, 184], "kinetic_energy_percent": {"Au": 33, "Ba": 33, "Sr": 32}}, {"branches": 6, "range_cm-1": [237, 410], "kinetic_energy_percent": {"N": 96}}], "zero_point_energy_meV_per_atom": 26.3, "vibrational_free_energy_meV_per_atom": {"50 K": 25, "100 K": 17, "200 K": -10, "298 K": -48, "600 K": -209, "1000 K": -482}, "vibrational_entropy_J_per_K_mol_atoms": {"50 K": 8.6, "100 K": 18.9, "200 K": 32.9, "298 K": 42.0, "600 K": 58.9, "1000 K": 71.6}, "isochoric_heat_capacity_J_per_K_mol_atoms": {"50 K": 11.6, "100 K": 17.8, "200 K": 22.2, "298 K": 23.6, "600 K": 24.6, "1000 K": 24.8}, "isochoric_specific_heat_at_298_K_J_per_g_K": 0.216, "mean_on_site_force_constant_N_per_m": {"Ba": 75, "Sr": 103, "Au": 30, "N": 76}, "rms_displacement_along_one_axis_at_298_K_Å": {"Ba": 0.111, "Sr": 0.099, "Au": 0.151, "N": 0.112}, "rms_displacement_along_one_axis_at_0_K_Å": {"Ba": 0.04, "Sr": 0.042, "Au": 0.045, "N": 0.068}, "rms_displacement_by_axis_at_298_K_Å": {"Ba": {"a": 0.103, "b": 0.108, "c": 0.122}, "Sr": {"a": 0.097, "b": 0.107, "c": 0.092}, "Au": {"a": 0.179, "b": 0.127, "c": 0.144}, "N": {"a": 0.107, "b": 0.12, "c": 0.108}}}, "ground_state": {"method": "r²SCAN+rVV10", "program": "dft", "energy_above_hull_meV_per_atom": 0, "magnetic_order": "none"}, "notes_on_the_results": {"notes": ["With so small a gap the electrons are smeared by 0.15 eV, as a metal's are, which can put some of them across it.", "The zone's boundary is listed only where a wave doubles the cell. The softest mode there has 45% of its kinetic energy on Au, 34% on Ba and 19% on Sr, and moves the atoms mostly along c.", "The remaining notes are on the crystal's structure and ground state.", "In r²SCAN+rVV10, a gap as narrow as this crystal's is often half the real one, or less."]}, "run_times": {"this_property": ["r²SCAN+rVV10 single point, 40 runs: from 12 s (8 atoms, 480 k-points) to 92 s (16 atoms, 560 k-points) on 16 vCPUs (AMD EPYC), summing to 31 min.", "phonopy, phonon spectrum and thermal properties from given force constants (8 atoms): 2 s on 4 vCPUs (AMD EPYC).", "phonopy, phonon density of states from given force constants (8 atoms): 1 s on 4 vCPUs (AMD EPYC).", "phonopy, phonon dispersion from given force constants (8 atoms): 2 s on 4 vCPUs (AMD EPYC).", "Together these used 8.3 vCPU-hours."]}}